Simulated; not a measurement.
{"title": "Diffusion of B through ordered Ti₂CN, as an interstitial", "series": ["B in conducting nitrides, between the sites", "Light impurities in ordered Ti₂CN, between the sites"], "method": "Plane-wave PAW DFT in VASP 6.6.1, in a neutral periodic cell of the ideal crystal, of fixed size, with no spin–orbit coupling. The supercells have no spin, though PBEsol tested the guest's main structures for a moment. The learned potentials PET-OMat-S 1.0 and PET-MAD-S 1.6 proposed structures and shaped the optimiser's steps, and give none of the values. r²SCAN relaxed them with quicker settings: a coarse 2×2×2 k-mesh, a smearing of 0.2 eV, a cutoff of 400 eV, and softer PAW datasets, some with fewer semicore shells. Those also gave the guest's force constants, by central differences with the host held still. Its final energies are single points at 500 eV, with the recommended or harder datasets, on a 5×5×5 mesh in the coarse mesh's density (Harris's energy), extrapolated from a smearing of 0.1 eV to none. For those each structure was given any symmetry that it had within 0.1 Å, and stretched to those datasets' lattice, which was relaxed at 800 eV. r²SCAN+rVV10, PBEsol and RPBE gave single points at those structures on the coarse mesh, stretched to each one's own lattice (for r²SCAN+rVV10 only to first order, by the pressure), and take r²SCAN's correction for the mesh and its force constants. Each relaxed its own gases and elements.", "search": "Between them the potentials found 33 forms and tried 89 paths. r²SCAN's runs on those that could matter numbered 14 for single points, 1 for relaxations and 2 for searches for saddles. Each new saddle that converged was followed down to its ends. Twenty random cases were searched again, harder and from another seed but with the same potentials. They gave no path that was over 0.02 eV (1%) lower. The guest may push out a host atom that stays near, but the crystal has no other defect. In a real film, grain boundaries are often much faster than the lattice.", "definitions": "A migration barrier is the highest saddle of the lowest path found on which the guest can travel without end in those directions, over its lowest form. Directions are on the conventional cell's three axes. The diffusivity is a lone interstitial's, from harmonic transition-state theory for each hop found, summed over the crystal's network of them. It counts only the guest's own vibrations, and leaves out the host's, tunnelling, recrossing, expansion, melting and changes of phase. The theory fails where a barrier is under a few kT, and an error of 0.1 eV is 0.75 decades at 400 °C. The activation energy and D₀ are those of the tangent to ln D against 1/kT. The permeability is the interstitials' steady flux times a film's thickness, with 1 bar of each named gas on one side and no guest on the other. It assumes a dilute solution, surfaces in equilibrium with the gases, and that no compound of the guest forms, so under a reactive gas it's only a coefficient, to be scaled down to the guest's real activity. A relaxation volume is the defect's swelling of the crystal at a fixed shape: the rise in the cell's pressure times its volume, over the bulk modulus for an even scaling of the perfect crystal. A free crystal's can differ much where the crystal is anisotropic or its atoms shift under pressure, and a small one even in sign. The strain energy is roughly what the even swelling would release, and hasn't been taken off.", "known_errors": "The main method was set against measurements of B, C, N or O in compounds: 1 of its activation energies was off by 8% (0.17 eV too high). That had too few cases for a verdict. Any other quantity here is unchecked. In tests, a still finer mesh moved barriers by up to 0.04 eV (3%) in eight cases, harder datasets at 600 eV by up to 0.01 eV (1%) in six, and a self-consistent density by as much in five. The fine mesh's own correction can be 0.2 eV (about 10%), so the path that the coarse one chose may not be quite the lowest. The cell's size wasn't tested. Relaxation volumes come from the coarse mesh, and were up to 12% off for five interstitials, and probably about 20% for copper's vacancy, though one doubtful test gave 50%. A hop that seemed to lie well under the highest had only one single point, which can miss its top.", "host": {"name": "ordered Ti₂CN", "structure": "rock salt with C and N in the γ-LiFeO₂ order, as a model of the random alloy", "space_group": "I4_1/amd (141)", "r²SCAN lattice constants, Å": [4.277, 4.277, 8.592], "r²SCAN bulk modulus, under a uniform stretch with no relaxation, GPa": 282, "supercell": "128 sites, about 12 Å or more from their images", "formation energy, eV per atom": {"r²SCAN": -1.53, "r²SCAN+rVV10": -1.58, "PBEsol": -1.46, "RPBE": -1.23}, "r²SCAN mean Bader charges, e": {"Ti": 1.8, "C": -1.86, "N": -1.74}}, "traps": "In r²SCAN, the C vacancy binds this guest by 3.97 eV. That vacancy isn't a plain one: when alone a host atom takes another element's site. In r²SCAN, the N vacancy binds this guest by 3.80 eV. That vacancy isn't a plain one: with the guest a host atom takes another element's site. In r²SCAN, the Ti vacancy binds this guest by 4.31 eV. With vacancies in equilibrium, r²SCAN has at most about 10^-20 of the guests as interstitials at 400 °C. So a measured diffusivity would be that much lower, unless the guest moves faster with vacancies, which wasn't calculated. Such traps lower the effective diffusivity, but not the steady permeation by interstitials.", "values": {"migration barrier within the (0 0 1) plane, eV": {"static": {"r²SCAN": 1.11, "r²SCAN+rVV10": 1.13, "PBEsol": 1.32, "RPBE": 1.13}, "with zero-point energies": {"r²SCAN": 1.09, "r²SCAN+rVV10": 1.12, "PBEsol": 1.31, "RPBE": 1.11}}, "migration barrier in all three dimensions, eV": {"static": {"r²SCAN": 1.19, "r²SCAN+rVV10": 1.22, "PBEsol": 1.4, "RPBE": 1.2}, "with zero-point energies": {"r²SCAN": 1.18, "r²SCAN+rVV10": 1.2, "PBEsol": 1.38, "RPBE": 1.19}}, "agreement": "r²SCAN, r²SCAN+rVV10, PBEsol and RPBE put the lowest static barrier from 1.11 to 1.32 eV, a spread of 19% of r²SCAN's value.", "diffusivity in the fastest direction": {"direction, in r²SCAN at 400 °C": "within the (0 0 1) plane", "log₁₀ D, with D in m²/s": {"100 °C": {"r²SCAN": -21.9, "r²SCAN+rVV10": -22.2, "PBEsol": -24.7, "RPBE": -22.1}, "400 °C": {"r²SCAN": -15.2, "r²SCAN+rVV10": -15.3, "PBEsol": -16.7, "RPBE": -15.3}, "800 °C": {"r²SCAN": -12.0, "r²SCAN+rVV10": -12.2, "PBEsol": -13.0, "RPBE": -12.1}}, "activation energy at 400 °C, eV": {"r²SCAN": 1.12, "r²SCAN+rVV10": 1.14, "PBEsol": 1.33, "RPBE": 1.13}, "log₁₀ D₀ at 400 °C, with D₀ in m²/s": {"r²SCAN": -6.8, "r²SCAN+rVV10": -6.8, "PBEsol": -6.8, "RPBE": -6.8}}, "diffusivity in the slowest direction": {"direction, in r²SCAN at 400 °C": "along [0 0 1]", "log₁₀ D, with D in m²/s": {"100 °C": {"r²SCAN": -22.7, "r²SCAN+rVV10": -23.0, "PBEsol": -25.5, "RPBE": -22.8}, "400 °C": {"r²SCAN": -15.5, "r²SCAN+rVV10": -15.7, "PBEsol": -17.0, "RPBE": -15.5}, "800 °C": {"r²SCAN": -12.1, "r²SCAN+rVV10": -12.3, "PBEsol": -13.1, "RPBE": -12.2}}, "activation energy at 400 °C, eV": {"r²SCAN": 1.2, "r²SCAN+rVV10": 1.22, "PBEsol": 1.4, "RPBE": 1.21}, "log₁₀ D₀ at 400 °C, with D₀ in m²/s": {"r²SCAN": -6.5, "r²SCAN+rVV10": -6.5, "PBEsol": -6.5, "RPBE": -6.5}}, "log₁₀ of the permeability in the fastest direction, in atoms m⁻¹ s⁻¹": {"under B₂H₆ and H₂": {"100 °C": {"r²SCAN": -37.6, "r²SCAN+rVV10": -37.2, "PBEsol": -33.5, "RPBE": -31.6}, "400 °C": {"r²SCAN": -8.6, "r²SCAN+rVV10": -8.4, "PBEsol": -6.4, "RPBE": -5.3}, "800 °C": {"r²SCAN": 4.9, "r²SCAN+rVV10": 5.0, "PBEsol": 6.3, "RPBE": 7.0}}}}, "the lowest form, in r²SCAN": {"form": "The guest lies 1.45 Å from the nearest site, which is one of Ti.", "guest's nearest atoms' distances, Å": {"N": [1.53], "C": [1.61, 1.61], "Ti": [1.96]}, "guest's Bader charge, e": 1.38, "guest's Bader volume, Å³": 3.0, "quanta of the guest's vibrations, meV": [93, 95, 102], "relaxation volume, Å³": 8.5, "strain energy of the fixed cell, eV": 0.05, "atoms around the guest (x y z from it, Å)": "N -1.12 -0.73 0.74; C 0.81 -0.77 -1.16; C 0.81 1.16 0.78; Ti 1.22 -1.06 1.11; Ti -1.36 -0.87 -1.46; Ti -1.36 1.47 0.89; Ti 0.90 1.41 -1.41; N -1.33 1.38 -1.38; C 0.91 -3.03 0.86; N 0.91 -0.85 3.06; Ti 0.89 -2.97 -1.27; N 3.13 -0.86 0.86; Ti -1.24 -2.99 0.86; Ti 0.88 1.32 2.98; Ti -1.26 -0.82 3.02; Ti 3.03 -0.82 -1.34; Ti 3.04 1.33 0.86; N -1.26 -2.96 -1.32"}, "the highest saddle for travel within the (0 0 1) plane, in r²SCAN": {"on a hop in which": "the guest moves 1.65 Å", "form": "The guest lies 1.38 Å from the nearest site, which is one of Ti.", "guest's nearest atoms' distances, Å": {"N": [1.4], "C": [1.48]}, "guest's Bader charge, e": 1.31, "guest's Bader volume, Å³": 3.6, "quanta of the guest's vibrations across the path, meV": [114, 143], "relaxation volume, Å³": 10.6, "strain energy of the fixed cell, eV": 0.08, "atoms around the guest (x y z from it, Å)": "N -1.13 0.00 0.82; C 0.93 0.00 -1.15; Ti 1.45 0.00 1.27; Ti -1.31 0.00 -1.49; C 1.07 2.13 0.98; C 1.07 -2.13 0.98; Ti 1.03 2.16 -1.15; Ti 1.03 -2.16 -1.15; Ti -1.11 2.21 0.97; Ti -1.11 -2.21 0.97; N -1.14 2.14 -1.25; N -1.14 -2.14 -1.25; Ti -1.11 0.00 3.16; N 1.06 0.00 3.19; Ti -3.29 0.00 0.90; Ti 3.21 0.00 -1.23; N 3.34 0.00 0.94"}, "the highest saddle for travel in all three dimensions, in r²SCAN": {"on a hop in which": "the guest moves 1.78 Å", "form": "The guest lies 1.44 Å from the nearest site, which is one of N.", "guest's nearest atoms' distances, Å": {"N": [1.39], "C": [1.47]}, "guest's Bader charge, e": 1.33, "guest's Bader volume, Å³": 3.5, "quanta of the guest's vibrations across the path, meV": [114, 149], "relaxation volume, Å³": 10.7, "strain energy of the fixed cell, eV": 0.08, "atoms around the guest (x y z from it, Å)": "N -0.98 -0.98 0.00; C 1.04 1.04 0.00; Ti 1.47 -1.27 -0.02; Ti -1.27 1.47 0.02; Ti -1.03 -1.02 2.22; Ti -1.02 -1.03 -2.22; N 1.15 -1.05 2.15; N -1.05 1.15 -2.15; Ti 1.10 1.10 -2.15; Ti 1.10 1.10 2.15; C -1.06 1.15 2.15; C 1.15 -1.06 -2.15; Ti -3.22 -1.02 -0.03; Ti -1.02 -3.22 0.03; C -3.25 1.14 0.00; C 1.14 -3.25 0.00; Ti 1.13 3.29 -0.03; Ti 3.29 1.13 0.03"}, "path": {"about": "These hops can be repeated without end, with any steps between forms that differ by under 0.35 Å, which are taken to have no barrier and aren't listed. Energies here are r²SCAN's with the quicker settings, which can be 0.1 eV or more off, over form A, which is the lowest. A form with no energy wasn't fully relaxed in DFT, and its shape may be a learned potential's.", "forms": {"A": {"energy, eV": 0.0, "form": "The guest lies 1.45 Å from the nearest site, which is one of Ti.", "guest's nearest atoms' distances, Å": {"N": [1.53], "C": [1.61, 1.61], "Ti": [1.96]}}}, "hops": [{"from": "A", "to": "A", "top, eV": null, "note": "No saddle was shown to join these forms. The path is a learned potential's or a straight one, which DFT checked only by single points."}, {"from": "A", "to": "A", "in which": "the guest moves 1.65 Å", "top, eV": 1.17}]}, "run_times": ["a perfect crystal, relaxed in r²SCAN in VASP, 5 runs (2 to 12 atoms): 68 to 3,578 s each on 32 vCPUs (AMD EPYC, Intel Xeon).", "a perfect crystal, relaxed in PBEsol in VASP, 4 runs (2 to 12 atoms): 49 to 1,814 s each on 32 vCPUs (AMD EPYC, Intel Xeon).", "a perfect crystal, relaxed in RPBE in VASP, 4 runs (2 to 12 atoms): 35 to 1,243 s each on 32 vCPUs (AMD EPYC, Intel Xeon).", "a perfect crystal, relaxed in r²SCAN+rVV10 in VASP, 4 runs (2 to 12 atoms): 68 to 1,840 s each on 32 vCPUs (AMD EPYC, Intel Xeon).", "a reference gas, relaxed in r²SCAN in VASP, with its vibrations, 3 runs (2 to 8 atoms): 197 to 926 s each on 16 vCPUs (AMD EPYC).", "a reference gas, relaxed in PBEsol in VASP, with its vibrations, 3 runs (2 to 8 atoms): 131 to 347 s each on 16 vCPUs (AMD EPYC).", "a reference gas, relaxed in RPBE in VASP, with its vibrations, 3 runs (2 to 8 atoms): 90 to 338 s each on 16 vCPUs (AMD EPYC).", "a reference gas, relaxed in r²SCAN+rVV10 in VASP, with its vibrations, 3 runs (2 to 8 atoms): 550 to 2,376 s each on 16 vCPUs (AMD EPYC).", "single points in r²SCAN and r²SCAN+rVV10 in VASP, with Bader charges by critic2, and r²SCAN's levels on the fine mesh, 4 runs (128 to 129 atoms): 4,101 to 10,323 s each on 32 vCPUs (AMD EPYC, Intel Xeon).", "a PBEsol single point in VASP, on the coarse mesh, 4 runs (128 to 129 atoms): 821 to 1,172 s each on 16 vCPUs (AMD EPYC, Intel Xeon).", "a RPBE single point in VASP, on the coarse mesh, 4 runs (128 to 129 atoms): 964 to 1,631 s each on 16 vCPUs (AMD EPYC, Intel Xeon).", "a search for forms and paths with the learned potential PET-OMat-S 1.0, which only proposes structures (129 atoms): 528 s on 8 vCPUs (Intel Xeon).", "a search for forms and paths with the learned potential PET-MAD-S 1.6, which only proposes structures (129 atoms): 1,123 s on 8 vCPUs (AMD EPYC).", "the choice of the next runs, with any further paths from the learned potential PET-OMat-S 1.0, 4 runs: 2 to 3 s each on 4 vCPUs (AMD EPYC).", "a r²SCAN single point in VASP, to screen a proposed structure, 14 runs (129 atoms): 598 to 1,419 s each on 16 vCPUs (AMD EPYC, Intel Xeon).", "a r²SCAN relaxation in VASP, with the guest's force constants (129 atoms): 3,329 s on 32 vCPUs (AMD EPYC).", "a r²SCAN search for a saddle in VASP, with the guest's force constants and a descent to its ends, 2 runs (129 atoms): 3,354 to 3,366 s each on 32 vCPUs (AMD EPYC).", "PBEsol single points in VASP, with and without spin, 2 runs (129 atoms): 1,821 to 2,120 s each on 16 vCPUs (AMD EPYC, Intel Xeon)."]}